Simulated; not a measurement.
{"formula": "ZnTa2O6", "space_group": "Pbcn", "property": "vacancy", "of": {"defect": "O vacancy", "site": ["O", "8d", 0.2187, 0.4646, 0.5719], "charge": 0}, "method": {"name": "r²SCAN supercell, relaxed in a fixed cell", "program": "dft", "known_error": "In 25 pure metals the vacancy's energy was 0.3 eV from the measured one on average and up to 1.1 eV off, and O's in twelve oxides 0.8 eV and up to 1.9; no alloy or metallic compound was checked, and of magnetic compounds only two oxides, whose O vacancies were 0.3 and 0.9 eV too high."}, "notes": ["It is in a supercell of 144 atoms that repeats every 10.1 Å.", "In the compound the chemical potential of O is at most its element's, and wherever it is lower, the vacancy costs less by as much.", "Only the neutral defect was calculated, though in a crystal with a gap a charged one may cost less.", "An element's sites are numbered in the order in which the structure lists them.", "The values leave out spin–orbit coupling.", "The remaining notes are on the crystal's structure and ground state.", "In a wide-gap oxide of Ti, V, Nb, Ta, Mo or W, the gap in r²SCAN is typically 0 to 15% below the measured edge of absorption, by our tests."], "values": {"formation_energy_with_its_atom_put_in_its_element_eV": 5.36, "the_same_with_no_atom_moved_eV": 6.23, "element_as": "O₂ molecules", "change_of_net_moment_muB": 0.0}, "structure": {"cell": {"a": 4.707, "b": 17.119, "c": 5.059}, "sites": [["Zn", "4c", 0, 0.1022, 0.25], ["Ta", "4c", 0, 0.444, 0.25], ["Ta", "4c", 0, 0.7802, 0.25], ["O", "8d", 0.2187, 0.4646, 0.5719], ["O", "8d", 0.2299, 0.1286, 0.5987], ["O", "8d", 0.239, 0.2106, 0.0738]], "relaxed_in": "r²SCAN", "starting_structure": "a measured one from the Crystallography Open Database"}, "ground_state": {"method": "r²SCAN", "program": "dft", "energy_above_hull_meV_per_atom": 0, "magnetic_order": "none"}, "notes_on_the_results": {"notes": ["Of the sites that DFT relaxed, the cheapest is O1.", "Relaxing moves the nearest atoms: 2 Ta by 0.08 Å outwards on average; 1 Zn by 0.79 Å inwards. The distances that shorten by 0.4 Å or more, to under 3.6 Å, are 2 Ta–Zn from 3.57 to 2.96 Å, 1 O–Zn from 3.16 to 2.39 Å, 1 Zn–Zn from 4.32 to 3.37 Å, 1 O–Zn from 4.17 to 3.20 Å, 1 O–Zn from 4.37 to 3.45 Å and 1 O–Zn from 4.43 to 3.56 Å.", "The crystal's gap in r²SCAN is 3.53 eV, and the vacancy leaves 2.0 electrons in it, about 1.6 eV above the valence band.", "A learned potential (PET-OMat) gave DFT its first guesses, and found no other low minimum by pushing the atoms around this vacancy. From the undistorted crystal, DFT reached the same energy. Also relaxed: O2, 0.60 eV higher (its largest move is Zn's 0.91 Å, its shortest new contact is O–Zn at 2.51 Å and its highest filled level lies about 1.8 eV above the valence band); O3, 1.45 eV higher (its largest move is Ta's 0.13 Å and its highest filled level lies about 2.4 eV above the valence band)."]}, "run_times": {"this_property": ["Choice of a supercell: 2 s on 16 vCPUs (Intel Xeon).", "The learned potential PET-OMat, relaxations of a supercell with a vacancy (143 atoms, 3 defect positions): 1.8 min on 16 vCPUs (Intel Xeon).", "r²SCAN relaxation in a fixed cell, 6 runs (4 k-points): from 76 s (144 atoms, 8 steps) to 3.1 min (143 atoms, 15 steps) on 16 vCPUs (AMD EPYC), summing to 13 min.", "r²SCAN single point, 15 runs: from 13 s (36 atoms, 64 k-points) to 2.2 min (143 atoms, 16 k-points) on 16 vCPUs (AMD EPYC), summing to 16 min.", "Together these used 8.3 vCPU-hours.", "Its runs, timed or not, include those on the perfect crystal, but not any shared ones behind its element's energy."]}}